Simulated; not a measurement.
{"formula": "C13H11CdCl2NO5", "space_group": "P2_1", "property": "surface energy and band edges", "of": {"face": "(0 1 1)", "terminations": ["half a plane of H, with half a plane of O at 0.45 Å, H (out of CdH) at 0.58 Å, O at 0.94 Å, H at 1.11 Å, C2H3 (out of C2H4) at 1.32 Å, H at 1.52 Å, C2HOCl at 1.82 Å, C2H (out of C2HCl) at 2.10 Å and HO at 2.30 Å beneath it as cut", "Cl (out of C2HCl), with H (out of C2H4) at 0.68 Å, Cd (out of CdH) at 1.40 Å, half a plane of O at 1.65 Å, half a plane of H at 2.05 Å and 2 H at 2.24 Å beneath it as cut"]}, "method": {"name": "r²SCAN+rVV10 on a slab", "program": "dft"}, "notes": ["The cut isn't flat, but goes round some atoms.", "The cut breaks 1.7 Cd–Cl (2.59 to 2.64 Å) and 0.9 Cd–O (2.35 Å) bonds per nm², besides 1.7 H···O (1.85 to 1.94 Å) hydrogen bonds, for the two new faces together.", "The slab's two sides differ, so its energy and stress are their means, and any pair of numbers is in the order of the terminations.", "The slab is bare and stoichiometric. A learned potential (PET-OMat) chose its cut.", "The remaining notes are on the crystal's structure and ground state.", "The gap in r²SCAN+rVV10 is typically 20 to 30% too narrow, by our tests."], "caution": "Some of these results are doubtful; see the notes after them.", "structure": {"cell": {"a": 7.793, "b": 6.932, "c": 13.344, "beta": 103.75}, "sites": [["N", "2a", 0.0196, 0.0109, 0.3473], ["H", "2a", 0.0558, 0.29, 0.3005], ["H", "2a", 0.0222, 0.2329, 0.6082], ["H", "2a", 0.1354, 0.0152, 0.4036], ["H", "2a", 0.0897, 0.9139, 0.125], ["H", "2a", 0.2195, 0.4414, 0.1104], ["H", "2a", 0.2374, 0.7924, 0.8268], ["H", "2a", 0.3188, 0.2126, 0.7304], ["H", "2a", 0.3365, 0.0906, 0.8855], ["H", "2a", 0.3971, 0.3299, 0.2487], ["H", "2a", 0.3714, 0.5524, 0.2476], ["H", "2a", 0.3709, 0.5871, 0.9912], ["Cd", "2a", 0.4909, 0.6944, 0.4961], ["C", "2a", 0.0252, 0.0044, 0.9178], ["C", "2a", 0.0323, 0.6672, 0.7117], ["C", "2a", 0.0782, 0.3506, 0.6587], ["C", "2a", 0.1931, 0.6649, 0.7816], ["C", "2a", 0.196, 0.0008, -0.0031], ["C", "2a", 0.2079, 0.9512, 0.0998], ["C", "2a", 0.241, 0.3428, 0.7271], ["C", "2a", 0.3015, 0.5022, 0.7895], ["C", "2a", 0.3478, 0.0523, 0.9653], ["C", "2a", 0.3713, 0.9552, 0.17], ["C", "2a", 0.3851, 0.9392, 0.2842], ["C", "2a", 0.4756, 0.5024, 0.8628], ["C", "2a", 0.4891, 0.552, 0.9656], ["O", "2a", 0.0158, 0.0562, 0.8292], ["O", "2a", 0.1126, 0.4443, 0.0488], ["O", "2a", 0.3856, 0.4429, 0.2039], ["O", "2a", 0.3781, 0.7758, 0.3239], ["O", "2a", 0.403, 0.0984, 0.3313], ["Cl", "2a", 0.2487, 0.4369, 0.4672], ["Cl", "2a", 0.2951, 0.9455, 0.5621]], "relaxed_in": "r²SCAN+rVV10", "starting_structure": "a measured one from the Crystallography Open Database", "slab": {"atoms": 198, "thickness_A": 18.3, "surface_cell": {"a": 7.79, "b": 15.41, "gamma": 72.6}}}, "values": {"mean_surface_energy_J_per_m2": null, "ionisation_energy_eV": null, "electron_affinity_eV": null}, "ground_state": {"method": "r²SCAN+rVV10", "program": "dft", "energy_above_hull_meV_per_atom": 168, "magnetic_order": "none"}, "notes_on_the_results": {"notes": ["As cut, the slab has an electric field inside, from a polar cut or from charge that passes between its sides, and it wasn't relaxed. Another termination of this face needn't have one. Such a field tilts a slab's levels, and makes its energy depend on its thickness. So its figures are unreliable, and none is given as a value.", "The remaining notes are on the crystal's structure and ground state.", "Its volume ends 7% smaller than in the measured structure from which it began. The calculation leaves out thermal and zero-point expansion."], "on_the_method": {"known_error": "None applies, since it gives no value."}}, "run_times": {"this_property": ["The learned potential PET-OMat, first guess at the structure, which DFT may not use (66 atoms): 51 s on 4 vCPUs (AMD EPYC).", "The learned potential PET-OMat, screening and relaxations of candidate slabs, 9 runs: from 7 s (at most 128 atoms) to 17 min (at most 200 atoms, 12 faces) on 16 vCPUs, summing to 40 min.", "r²SCAN+rVV10 single point, 16 runs: from 16 s (66 atoms, 18 k-points) to 2.1 min (264 atoms, 4 k-points, cell with vacuum) on 16 vCPUs (Intel Xeon), summing to 14 min.", "r²SCAN+rVV10 relaxation in a fixed cell, 4 runs (cell with vacuum): from 73 s (66 atoms, 9 k-points, 10 steps) to 4.7 min (198 atoms, 6 k-points, 15 steps) on 16 vCPUs (Intel Xeon), summing to 11 min.", "r²SCAN+rVV10 single point with band energies, 4 runs: from 13 s (66 atoms, 12 k-points, bands at 1 k-point) to 4.0 min (198 atoms, 6 k-points, bands at 14 k-points, cell with vacuum) on 16 vCPUs (Intel Xeon), summing to 6.6 min.", "HSE06 single point with band energies (66 atoms, 12 k-points, bands at 3 k-points): 1.8 min on 32 vCPUs (Intel Xeon).", "HSE06 single point, 2 runs (cell with vacuum): 52 s (66 atoms, 4 k-points) and 93 s (132 atoms, 2 k-points) on 16 vCPUs (Intel Xeon).", "Together these used 21 vCPU-hours.", "These runs were for 6 cuts of its faces together."]}}